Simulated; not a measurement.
{"formula": "KBiO2", "space_group": "C2/c", "property": "effective masses", "method": {"name": "r²SCAN without spin–orbit coupling or phonons, as the bare bands' conductivity masses, averaged over each edge's carriers at 300 K", "program": "The DFT code and BoltzTraP2 26.3.1", "known_error": "In our tests against HSE06 with spin–orbit coupling, r²SCAN's mean masses were 8% off for the electrons of 12 semiconductors and 13% off for the holes of nine, which were mostly too light."}, "notes": ["A carrier's mass is the harmonic mean over directions.", "The distance to the next band is the least at one k-point, among the states within 0.1 eV of the edge.", "Spin–orbit coupling on its heavy atoms can change the masses markedly.", "Coordinates of k are in the reciprocal axes of the conventional cell."], "caution": "The crystal's structure or ground state is in some doubt; see the notes after the results.", "values": {"electron_mass_mₑ": 0.61, "electron_masses_by_direction_mₑ": {"at 7° from a": 0.45, "along b": 0.51, "at 7° from the normal to the ab plane": 1.4}, "electron_density_of_states_mass_mₑ": 0.69, "effective_density_of_conduction_states_at_300_K_per_cm3": 1.4e+19, "conduction_bottom_at": "zone-boundary point k = (0, 1, 0)", "distance_to_the_next_conduction_band_eV": 1.54, "hole_mass_mₑ": 1.3, "hole_masses_by_direction_mₑ": {"at 8° from the normal to the bc plane": 0.67, "along b": 1.9, "at 8° from c": 4.5}, "hole_density_of_states_mass_mₑ": 1.7, "effective_density_of_valence_states_at_300_K_per_cm3": 5.4e+19, "valence_top_at": "zone-boundary point k = (0, 1, 0)", "distance_to_the_next_valence_band_eV": 0.73}, "structure": {"cell": {"a": 7.855, "b": 7.963, "c": 6.602, "beta": 132.21}, "sites": [["K", "4e", 0, 0.1195, 0.25], ["Bi", "4e", 0, 0.6449, 0.25], ["O", "8f", 0.2167, 0.1854, 0.7768]], "relaxed_in": "r²SCAN", "starting_structure": "a measured one from the Crystallography Open Database"}, "ground_state": {"method": "r²SCAN", "program": "dft", "energy_above_hull_meV_per_atom": 0, "magnetic_order": "none"}, "notes_on_the_results": {"notes": ["The remaining notes are on the crystal's structure and ground state.", "Its cell's c ends 11% longer than in the measured structure from which it began, which is beyond the usual error.", "Without spin–orbit coupling, a wide gap in r²SCAN of an oxide of Bi is typically within about 10% of the measured edge of absorption."]}, "run_times": {"this_property": ["r²SCAN single point with band energies (8 atoms, 60 k-points, bands at 109 k-points): 10 s on 4 vCPUs (AMD EPYC).", "r²SCAN single point with band energies, 4 runs (8 atoms, 60 k-points): from 6 s (bands at 255 k-points) to 11 s (bands at 320 k-points) on 16 vCPUs (AMD EPYC), summing to 33 s.", "BoltzTraP2, band interpolation and Boltzmann transport (8 atoms, 2 bands, 624 irreducible k-points): 7 s on 4 vCPUs (AMD EPYC).", "Together these used 9.9 vCPU-minutes."]}}